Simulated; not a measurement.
{"material": "amorphous SiO₂/largely crystalline HfO₂ with an oxide layer of Rb, at 10.9×10¹⁴ cations/cm²", "family": "thinner and thicker dipole layers between amorphous silica and largely crystalline hafnia", "design": {"dopant": "Rb", "codopant": null, "share": 50, "cations": 12}, "added_cations_1e14_per_cm2": {"Rb": 10.88}, "method": "Learned potentials made this structure. NEP89 quenched the two films, and PET-MAD relaxed them, and then, with every mass set to 25 u, melted the middle of the stack at 5000 K, held it at 3200 K for 4.5 ps, cooled it to 1400 K in 9 ps and then to 100 K, and relaxed it. r²SCAN at 500 eV (PAW, Γ point, dipole correction) then relaxed it for up to 12 steps, towards 0.12 eV/Å. Atoms tagged 0 stayed where the potentials put them, and those tagged 2 moved as one body. The undoped stacks' and crystalline oxides' values were calculated beforehand in the DFT code, with the same PAW files. A threshold shift is the vacuum step of a blank, which is the same stack with a layer of HfO₂, less this stack's. The blank's layer has as many cations as this one. What HSE06 adds to the blank is taken from a blank with eight. No cell was tested for whether bonds still join the silica to the hafnia.", "check_against_measurements": "At this dose the method failed its check. With La, Al and Y, mean shifts from the blank were 0.37 V off, where predicting no shift gives 0.29, though the three came out in the measured order. From the stack with no layer, which wasn't the check's zero, they were 0.20 V off. The measured values were interpolated or scaled from other doses, and the other elements and quantities are unchecked at this one. No measured shift was compared for Rb.", "limits": "There is no silicon channel, gate metal or fixed charge, and the layer was put at the interface by hand. The potentials have no explicit long-range electrostatics. PET-MAD's energies favour large dipoles more than r²SCAN's do, so it probably exaggerates differences between layers. The slab's free faces can set its gap. The melt's height is fixed by an assumed volume for each oxide, which the added thickness mostly repeats.", "note": "This is one small glass. Its step scatters from glass to glass by 0.6 to 1.2 V, depending on the layer, so only the mean of many is a prediction. A state's shares are as the DFT code divides it among the atoms, and another division would give other shares.", "zero_of_the_shifts": "The blank only adds HfO₂ to HfO₂, which should shift nothing, yet its vacuum step lies 0.41 ± 0.05 V from that of the stack with no layer, for an unknown cause. So the zero of these shifts is unsure by about that much, and those from the blank were mostly more negative than the measured ones.", "threshold_shift_of_all_cells_V": {"mean": -2.973, "standard_error": 0.124, "cells": 98, "mean_from_the_stack_with_no_layer": -2.576}, "r2SCAN": {"vacuum_step_hafnia_less_silica_eV": 2.312, "slab_gap_eV": 1.743, "highest_filled_state_shares": {"Si": 0.0, "O": 0.92, "Hf": 0.05, "Rb": 0.02}, "lowest_empty_state_shares": {"Si": 0.27, "O": 0.7, "Hf": 0.0, "Rb": 0.03}, "threshold_shift_V": -3.925, "largest_force_left_eV_per_angstrom": 0.622, "dopants": {"Rb": {"effective_coordination_number": 4.31, "oxygen_bond_angstrom": 2.802, "share_of_its_oxygens_on_Si": 0.57, "share_of_its_oxygens_on_Hf": 0.43}}, "Si_O_Si_bridges": 45, "oxygens_on_one_Si": 6, "O_O_bonds": 0}, "structure_from_the_learned_potentials": {"cell_angstrom": [10.5, 10.5, 31.0], "elements": "Si O Si O O Si Si O Si O O O O Si O Si O O O O Si O Si O O Si Si Si O O O O Si O O Si O O O Si O O O Si O Si O O O O O O O Si Si O O O O O O O Si Si Si O Si O O Si O O Hf Hf Hf Hf Hf O O O Hf Hf O Hf Hf O O O O O O Hf O O O O O O Hf Hf O Hf O O O O O O Hf O O O Hf O Hf O Hf Hf O O O O O Hf O Hf O O O O O Hf Hf O Hf Hf O O O O O O O O O Rb Rb Rb Rb Rb Rb Rb Rb O O Rb O O Rb Rb Rb O", "tags": "111100101001000000000101111000010101001010100010101100110001111111110011222122222111221121121212111112121112121222121121221212121221122121112122111111111111111111", "positions_angstrom": [[7.023, 4.754, 9.165], [6.735, 0.073, 12.762], [8.321, 3.049, 13.974], [9.618, 3.593, 14.722], [0.617, 8.298, 5.825], [5.634, 7.336, 8.506], [4.055, 4.002, 10.068], [6.863, 6.361, 8.956], [0.083, 9.086, 12.021], [8.092, 10.269, 7.902], [0.619, 5.64, 5.961], [5.101, 8.04, 9.845], [3.835, 1.949, 5.335], [0.667, 4.243, 6.791], [4.625, 6.351, 7.68], [8.202, 0.136, 6.307], [4.425, 3.103, 7.576], [7.179, 9.641, 5.495], [0.771, 4.534, 8.39], [8.822, 2.155, 8.536], [4.677, 1.736, 8.415], [5.598, 4.293, 9.72], [8.435, 2.931, 7.169], [2.592, 8.58, 9.514], [3.82, 4.42, 11.608], [3.466, 5.738, 12.564], [2.521, 0.301, 11.728], [1.352, 7.004, 6.421], [7.817, 1.752, 6.184], [5.42, 7.312, 5.334], [9.778, 3.491, 6.469], [0.139, 9.087, 10.37], [3.579, 0.453, 5.978], [8.133, 0.606, 10.474], [2.006, 3.444, 6.358], [3.737, 8.374, 10.654], [9.753, 10.49, 5.827], [1.272, 7.04, 8.055], [3.504, 7.106, 11.617], [5.799, 8.831, 5.9], [2.728, 1.649, 12.452], [2.869, 7.014, 5.873], [7.646, 4.219, 12.931], [7.788, 0.97, 8.95], [6.238, 1.427, 8.739], [0.658, 9.84, 6.323], [8.162, 4.467, 10.264], [2.009, 0.063, 5.768], [0.966, 6.234, 10.448], [0.725, 9.852, 7.932], [3.811, 9.759, 11.495], [9.241, 9.804, 12.491], [3.978, 0.544, 7.556], [3.627, 3.347, 6.181], [0.586, 6.107, 12.036], [1.874, 0.476, 10.163], [5.976, 8.555, 7.493], [4.214, 4.76, 5.582], [7.401, 4.099, 7.692], [1.843, 5.54, 12.873], [0.168, 7.568, 12.568], [3.951, 2.359, 9.794], [8.296, 5.195, 11.806], [1.607, 5.754, 9.078], [8.11, 0.481, 12.168], [8.752, 1.855, 12.803], [1.352, 9.634, 9.428], [9.927, 5.016, 12.09], [4.566, 9.791, 5.417], [4.319, 6.324, 6.077], [1.406, 9.862, 12.509], [3.044, 5.031, 9.264], [6.833, 4.36, 24.135], [9.42, 2.606, 25.233], [4.17, 9.609, 25.226], [2.354, 4.345, 19.882], [9.422, 9.606, 25.231], [8.273, 0.86, 25.659], [5.424, 6.107, 23.65], [2.702, 6.108, 23.846], [1.586, 4.359, 24.137], [5.371, 6.317, 21.453], [3.742, 2.938, 20.495], [10.46, 2.598, 21.54], [9.419, 6.105, 25.232], [5.464, 4.362, 25.61], [8.143, 7.8, 17.751], [1.277, 4.328, 21.94], [0.213, 7.861, 25.599], [4.354, 8.172, 20.955], [9.412, 0.813, 21.496], [1.586, 7.86, 24.129], [1.205, 2.548, 19.913], [8.272, 4.359, 25.661], [9.085, 5.87, 19.836], [0.213, 4.355, 25.607], [6.802, 9.617, 19.87], [1.372, 0.943, 22.027], [2.552, 7.646, 20.116], [2.598, 1.015, 20.126], [2.819, 7.869, 18.256], [6.835, 7.854, 24.131], [3.097, 0.791, 18.314], [2.699, 2.611, 23.849], [6.686, 0.87, 22.04], [9.091, 2.83, 19.962], [6.602, 6.127, 19.933], [0.175, 2.601, 23.651], [5.379, 2.405, 21.483], [7.954, 6.105, 23.839], [6.645, 7.85, 22.054], [5.42, 2.617, 23.65], [6.836, 0.859, 24.131], [2.699, 9.61, 23.838], [0.047, 9.562, 21.459], [5.462, 0.861, 25.598], [8.177, 0.834, 19.775], [5.67, 9.608, 21.526], [8.273, 7.852, 25.659], [9.17, 4.39, 21.973], [7.948, 2.611, 23.844], [3.023, 7.863, 25.656], [6.305, 4.364, 21.927], [4.17, 2.611, 25.236], [1.37, 7.769, 22.006], [1.584, 0.859, 24.132], [8.556, 0.978, 17.949], [3.023, 0.858, 25.657], [3.681, 5.772, 20.579], [0.172, 9.61, 23.646], [5.464, 7.86, 25.602], [8.141, 7.816, 19.635], [7.876, 4.368, 20.469], [3.022, 4.362, 25.666], [4.171, 6.11, 25.235], [10.418, 6.096, 21.515], [5.422, 9.605, 23.643], [1.183, 6.104, 19.916], [1.652, 9.603, 20.168], [6.606, 2.586, 19.938], [0.178, 6.104, 23.652], [2.567, 4.253, 17.998], [0.213, 0.854, 25.605], [7.946, 9.606, 23.849], [4.31, 0.573, 21.161], [10.28, 3.062, 17.529], [6.051, 8.017, 13.035], [4.959, 9.324, 17.809], [9.048, 7.702, 8.884], [4.91, 2.774, 17.644], [5.287, 2.394, 12.966], [2.655, 6.202, 16.231], [7.9, 5.724, 15.965], [4.295, 5.831, 13.872], [7.154, 2.57, 14.94], [1.672, 3.019, 14.45], [7.861, 6.684, 11.727], [9.374, 7.83, 21.518], [7.891, 0.022, 15.631], [0.133, 2.656, 10.746], [0.573, 9.569, 17.636], [9.392, 9.531, 19.72]]}, "structure_after_r2SCAN": {"cell_angstrom": [10.5, 10.5, 31.0], "elements": "Si O Si O O Si Si O Si O O O O Si O Si O O O O Si O Si O O Si Si Si O O O O Si O O Si O O O Si O O O Si O Si O O O O O O O Si Si O O O O O O O Si Si Si O Si O O Si O O Hf Hf Hf Hf Hf O O O Hf Hf O Hf Hf O O O O O O Hf O O O O O O Hf Hf O Hf O O O O O O Hf O O O Hf O Hf O Hf Hf O O O O O Hf O Hf O O O O O Hf Hf O Hf Hf O O O O O O O O O Rb Rb Rb Rb Rb Rb Rb Rb O O Rb O O Rb Rb Rb O", "tags": "111100101001000000000101111000010101001010100010101100110001111111110011222122222111221121121212111112121112121222121121221212121221122121112122111111111111111111", "positions_angstrom": [[7.015, 4.754, 9.168], [6.596, -0.146, 12.644], [8.362, 3.017, 13.859], [9.909, 3.161, 14.2], [0.617, 8.298, 5.825], [5.634, 7.336, 8.506], [4.042, 3.987, 10.057], [6.863, 6.361, 8.956], [0.068, 9.174, 12.034], [8.092, 10.269, 7.902], [0.619, 5.64, 5.961], [5.091, 8.051, 9.826], [3.835, 1.949, 5.335], [0.667, 4.243, 6.791], [4.625, 6.351, 7.68], [8.202, 0.136, 6.307], [4.425, 3.103, 7.576], [7.179, 9.641, 5.495], [0.771, 4.534, 8.39], [8.822, 2.155, 8.536], [4.677, 1.736, 8.415], [5.578, 4.294, 9.693], [8.435, 2.931, 7.169], [2.589, 8.599, 9.522], [3.778, 4.372, 11.593], [3.453, 5.687, 12.56], [2.581, 0.286, 11.78], [1.352, 7.004, 6.421], [7.817, 1.752, 6.184], [5.42, 7.312, 5.334], [9.778, 3.491, 6.469], [0.147, 9.18, 10.388], [3.579, 0.453, 5.978], [8.068, 0.427, 10.413], [2.006, 3.444, 6.358], [3.737, 8.34, 10.665], [9.753, 10.49, 5.827], [1.272, 7.04, 8.055], [3.516, 7.045, 11.588], [5.799, 8.831, 5.9], [2.883, 1.588, 12.56], [2.869, 7.014, 5.873], [7.691, 4.316, 12.954], [7.788, 0.97, 8.95], [6.238, 1.427, 8.739], [0.658, 9.84, 6.323], [8.134, 4.47, 10.274], [2.009, 0.063, 5.768], [0.989, 6.291, 10.434], [0.725, 9.852, 7.932], [3.8, 9.688, 11.551], [9.216, 9.871, 12.51], [3.978, 0.544, 7.556], [3.627, 3.347, 6.181], [0.595, 6.178, 12.02], [1.938, 0.497, 10.21], [5.976, 8.555, 7.493], [4.214, 4.76, 5.582], [7.401, 4.099, 7.692], [1.824, 5.554, 12.845], [0.189, 7.647, 12.554], [3.948, 2.348, 9.781], [8.277, 5.251, 11.783], [1.598, 5.751, 9.078], [7.946, 0.382, 12.087], [8.343, 1.865, 12.573], [1.373, 9.685, 9.445], [9.9, 5.154, 12.043], [4.566, 9.791, 5.417], [4.319, 6.324, 6.077], [1.376, 9.951, 12.556], [3.036, 5.021, 9.249], [6.837, 4.225, 23.325], [9.424, 2.471, 24.423], [4.174, 9.474, 24.416], [2.364, 4.198, 19.082], [9.427, 9.471, 24.421], [8.278, 0.725, 24.849], [5.428, 5.972, 22.84], [2.706, 5.974, 23.036], [1.59, 4.224, 23.327], [5.344, 6.179, 20.658], [3.728, 2.784, 19.687], [10.492, 2.469, 20.76], [9.424, 5.97, 24.423], [5.468, 4.227, 24.8], [7.859, 7.699, 17.048], [1.299, 4.192, 21.114], [0.218, 7.726, 24.789], [4.382, 8.036, 20.083], [9.463, 0.645, 20.731], [1.591, 7.725, 23.32], [1.174, 2.432, 19.077], [8.276, 4.224, 24.851], [9.034, 5.739, 19.046], [0.217, 4.22, 24.797], [6.801, 9.547, 19.076], [1.419, 0.831, 21.193], [2.558, 7.501, 19.318], [2.571, 0.9, 19.309], [2.836, 7.744, 17.454], [6.84, 7.719, 23.321], [3.0, 0.729, 17.432], [2.704, 2.476, 23.039], [6.683, 0.742, 21.222], [9.052, 2.687, 19.305], [6.524, 5.919, 19.104], [0.179, 2.466, 22.841], [5.375, 2.264, 20.68], [7.958, 5.97, 23.029], [6.671, 7.711, 21.178], [5.425, 2.482, 22.84], [6.841, 0.724, 23.321], [2.703, 9.475, 23.028], [0.078, 9.395, 20.663], [5.467, 0.726, 24.788], [8.222, 0.72, 19.075], [5.655, 9.484, 20.724], [8.278, 7.717, 24.849], [9.184, 4.302, 21.217], [7.953, 2.476, 23.035], [3.027, 7.728, 24.846], [6.284, 4.228, 21.139], [4.174, 2.476, 24.426], [1.392, 7.624, 21.174], [1.588, 0.724, 23.322], [8.756, 0.9, 17.293], [3.027, 0.723, 24.847], [3.646, 5.64, 19.812], [0.176, 9.475, 22.836], [5.468, 7.725, 24.792], [8.072, 7.715, 18.953], [7.855, 4.249, 19.756], [3.027, 4.228, 24.856], [4.176, 5.975, 24.425], [10.429, 5.951, 20.712], [5.426, 9.47, 22.833], [1.167, 5.949, 19.05], [1.67, 9.476, 19.355], [6.594, 2.47, 19.134], [0.183, 5.97, 22.842], [2.651, 4.06, 17.195], [0.218, 0.719, 24.795], [7.95, 9.472, 23.039], [4.334, 0.427, 20.235], [9.897, 3.359, 16.938], [6.136, 7.842, 13.267], [4.896, 9.231, 17.09], [8.982, 7.757, 9.084], [5.015, 2.551, 16.928], [5.38, 2.44, 12.995], [1.77, 6.092, 15.768], [6.42, 5.569, 16.213], [4.31, 5.759, 13.849], [7.272, 2.736, 14.966], [1.986, 2.226, 15.285], [7.798, 6.724, 11.621], [9.389, 7.674, 20.756], [7.845, -0.351, 15.365], [0.383, 2.667, 11.622], [0.592, 9.547, 16.851], [9.384, 9.345, 18.952]]}, "run_times": ["melt and quench of 2 cells with the learned potential PET-MAD, 64 runs (162 atoms): 3,650 to 7,437 s each on 4 vCPUs (AMD EPYC).", "r²SCAN relaxation, 106 runs (162 atoms): 187 to 972 s each on 16 vCPUs (AMD EPYC, Intel Xeon).", "HSE06 single point, 4 runs (162 atoms): 448 to 1,031 s each on 16 vCPUs (AMD EPYC, Intel Xeon).", "r²SCAN relaxation (162 atoms): 435 s on 16 vCPUs (AMD EPYC)."]}